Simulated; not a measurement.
{"formula": "BaLa2O4", "space_group": "Pnma", "property": "barrier to an ion's migration", "of": {"ion": "O", "charge": -2, "mechanism": "vacancy", "path": "the easiest"}, "method": {"name": "HSE06 in a supercell, on paths from nudged elastic bands in the learned potential PET-MAD", "program": "The DFT code, with UPET 0.3.1 and ASE 3.30 for the paths", "known_error": "In our tests on 21 barriers of charged defects in insulators, nearly all of them vacancies, HSE06 missed the measured one by 0.16 eV on average and was too low in 17, where r²SCAN missed by 0.13 eV."}, "notes": ["The barrier is the least energy, above the lowest form of one isolated vacancy, at which the hops that were found join into an endless path. The energy to make the vacancy, its binding to other defects, and zero-point motion are left out.", "The supercell has 84 atoms and repeats every 10.7 Å, with the crystal's lattice held. The vacancy is made by removing O²⁻, against a uniform background charge, so no polaron goes with it. The lattice is r²SCAN's, and HSE06's own could give another barrier. The potential has no notion of charge, so its own energies may be those of another charge.", "The potential's own figures come from structures that the learned potential PET-MAD relaxed and DFT didn't. The potential was trained on r²SCAN, and has no notion of charge.", "HSE06 samples the supercell's whole zone with one special k-point.", "An element's sites are numbered in the order in which the structure lists them.", "The search follows a limited number of forms and hops, and can miss a lower path.", "Fixed settings of the search for hops, unless a run says otherwise: BFGS relaxes the defect's forms to 0.015 eV/Å or for 150 steps, whichever comes first. Each hop is first relaxed halfway along, in up to 5 of the roomiest ways past the atoms in between. Only hops that may bear on a barrier, and a few more, get a band, by one of those ways. Another way gets one only if its middle lies below that band's top, so a lower way can be missed. A band starts with 5 to 9 images between its ends, and has springs of 1 eV/Å² and the improved tangent. FIRE moves it to 0.3 eV/Å or for 25 steps, and then, with its top image climbing and looser limits for the others, to 0.04 eV/Å or for 80 steps. A band that passes a resting place is split there. A top image that hasn't settled is then moved on its own, by BFGS. A hop is given up if its ends relax to other places, if over 0.12 eV/Å is left on its top image, or if an atom jumps over 2.2 Å between images. In a larger cell BFGS relaxes each form and saddle to 0.01 eV/Å or for 110 steps, with a saddle kept from moving along its unstable mode, or along its band if none is found. It counts as lost there if its fastest atom's distance to one of its 4 nearest neighbours changes by over 0.3 Å. Any band still running 120 minutes into the search is stopped, and so is any relaxation at 180 minutes.", "Fixed settings of the denser bands in PET-MAD: up to 12 hops that still have no saddle, and may decide the easiest path or the barrier that was asked for, get such bands from two starts, and keep the lower. Those have 7 to 35 images between their ends, whatever number the run has set, and springs of 5 eV/Å². FIRE moves them whole for up to 250 steps, and only then do their top images climb, by BFGS. They are given up 220 minutes into the search, and in this potential the search's other two limits on time are 180 minutes longer than usual.", "Fixed settings of DFT's correction of a hop: it takes up to 10 quasi-Newton steps, which start from the potential's force constants and move no atom over 0.2 Å. They end once the next is predicted to change the energy by under 0.02 eV, or 0.06 after the last that is allowed, and that change is added. A saddle whose first forces reach 0.15 eV/Å (rms) is also tested by a step off it, if any step is left. HSE06 takes its own such steps after the semilocal functional's, from that one's geometry and force constants wherever it has settled the cell.", "The remaining notes are on the crystal's structure and ground state.", "The gap in r²SCAN is typically 20 to 30% too narrow, by our tests."], "caution": "Some of these results are doubtful; see the notes after them.", "values": {"barrier_eV": 0.37, "path_crosses_the_crystal": "along b", "hops_calculated_in_DFT": [{"between": "O1 and O1", "length_Å": 3.07, "saddle_above_the_lowest_form_eV": 0.37}], "energy_above_the_lowest_form_eV": {"O1": 0.0, "O4": 0.03, "O3": 0.17, "O2": 0.58}, "neighbours_of_the_moving_ion": {"at_the_limiting_saddle": "2 La at 2.25 Å and 1 Ba at 2.88 Å", "nearest_other_atom_there": "O at 2.87 Å", "nearest_La_there_had_they_not_moved": "1.97 Å", "nearest_La_when_it_is_on_its_lattice_site": "3 at 2.40 to 2.51 Å"}, "by_the_learned_potential_alone": {"barrier_without_size_correction_eV": 0.46, "energies_along_the_limiting_hop_without_size_correction_eV": [0.0, 0.1, 0.32, 0.46, 0.34, 0.12, 0.0], "limiting_hop_bows_by_Å": 0.4}}, "structure": {"cell": {"a": 10.715, "b": 3.703, "c": 12.652}, "sites": [["Ba", "4c", 0.2508, 0.25, 0.1456], ["La", "4c", 0.0733, 0.25, 0.8851], ["La", "4c", 0.0844, 0.25, 0.3886], ["O", "4c", 0.0684, 0.25, 0.5778], ["O", "4c", 0.2852, 0.25, 0.8219], ["O", "4c", 0.3726, 0.25, 0.5164], ["O", "4c", 0.4915, 0.25, 0.2837]], "relaxed_in": "r²SCAN", "starting_structure": "a calculated one from the Materials Project"}, "ground_state": {"method": "r²SCAN", "program": "dft", "energy_above_hull_meV_per_atom": 0, "magnetic_order": "none"}, "notes_on_the_results": {"notes": ["As the potential relaxes it in this supercell, without DFT, the vacancy is lowest at O1. It is 0.02 eV higher at O4, 0.20 eV higher at O3 and 0.40 eV higher at O2.", "The barrier isn't corrected for the strain between the defect and its periodic copies, which is often worth 0.1 eV. The potential's correction, from a cell of 168 atoms (15.4 Å), wasn't applied, since its energies shift there against each other by up to 0.13 eV, which for an anion's vacancy may come from a change of its charge in the potential, and not from strain.", "For comparison, r²SCAN by the DFT code puts the limiting saddle 0.38 eV above the same form of the vacancy, in the same supercell, where HSE06 has 0.37.", "On the vacancy as r²SCAN had relaxed it, HSE06 found forces of 0.09 eV/Å (rms), and took 1 step, which moved atoms by up to 0.07 Å. On the saddle as r²SCAN had relaxed it, HSE06 found forces of 0.07 eV/Å (rms), and took 1 step, which moved atoms by up to 0.07 Å.", "Of 18 candidate hops, the potential has a finished band for 10. With no correction for the cell's size, it has the limiting hop's top at 0.46 eV. The lowest hops that this calculation left to the potential are one from O1 to O4, of 3.26 Å, with its top at 0.62 eV; one from O1 to O3, of 3.35 Å in the ac plane, at 0.72 eV; one from O3 to O2, of 3.51 Å, at 0.85 eV. Those with no finished band include one from O3 to O3, of 3.70 Å along b, whose roughly relaxed middle lies at 1.44 eV.", "HSE06's barrier was sought only for the easiest path. In the semilocal functional, the easiest path takes 0.41 eV, and joining hops into one network in all three directions takes 0.99 eV, by a calculation that rests partly on structures which only the potential relaxed.", "In the supercell the potential has 0.46 eV for the saddle that limits its own easiest path, and on the same structures, with no atom moved, a second potential, PET-OMat, has 0.63 eV."]}, "run_times": {"this_property": ["HSE06 single point, 11 runs: from 19 s (28 atoms, 6 k-points) to 1.7 min (83 atoms, 1 k-point, charged cell) on 16 vCPUs (AMD EPYC), summing to 15 min.", "r²SCAN single point, 13 runs: from 14 s (28 atoms, 6 k-points) to 53 s (83 atoms, 1 k-point, charged cell) on 4 vCPUs (AMD EPYC), summing to 9.3 min.", "The learned potential PET-MAD, relaxations and nudged elastic bands for a vacancy's hops, then single points of the smaller cell in PET-OMat (83 atoms, at least 10 paths, minima and saddles relaxed again with 167 atoms): 4.1 min on 16 vCPUs (Intel Xeon).", "The learned potential PET-MAD, finite-difference Hessian to precondition DFT's steps, 5 runs (83 atoms): 56 s to 1.7 min each on 4 vCPUs, summing to 7.1 min.", "Together these used 6.2 vCPU-hours."]}}